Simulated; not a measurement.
{"formula": "SrCa2MgBr8", "space_group": "P2/m", "property": "electric field gradients and quadrupole couplings", "method": {"name": "r²SCAN+rVV10", "program": "dft", "known_error": "In our tests on 74 crystals, 83 quadrupole couplings of various elements lay typically 10% from the measured ones, and within 25% four times in five, though small ones can be far off."}, "notes": ["The gradients are for atoms at rest. Vzz is the tensor's principal value of largest size. A coupling is the size of eQVzz/h, for the isotope's tabulated quadrupole moment Q (Stone, IAEA, INDC(NDS)-0833, 2021). A site's number counts its element's sites in the structure's order.", "The remaining notes are on the crystal's structure and ground state.", "The gap of a halide in r²SCAN+rVV10 is typically 25 to 35% too narrow, by our tests."], "caution": "Some of these results are doubtful; see the notes after them.", "values": {"sites": {"Sr": {"Vzz_1e21_V_per_m2": 3.07, "asymmetry": 0.65, "isotope": "87Sr", "quadrupole_coupling_size_MHz": 22.6, "highest_NQR_line_MHz": 3.64}, "Ca": {"Vzz_1e21_V_per_m2": -0.47, "asymmetry": 0.73, "isotope": "43Ca", "quadrupole_coupling_size_MHz": 0.467, "highest_NQR_line_MHz": 0.094}, "Mg": {"Vzz_1e21_V_per_m2": 0.6, "asymmetry": 0.1, "isotope": "25Mg", "quadrupole_coupling_size_MHz": 2.87, "highest_NQR_line_MHz": 0.859}, "Br1": {"Vzz_1e21_V_per_m2": -7.67, "asymmetry": 0.07, "Vzz_axis": "at 80° to its shortest bond (to Ca)", "isotope": "79Br", "quadrupole_coupling_size_MHz": 57.3, "highest_NQR_line_MHz": 28.7}, "Br2": {"Vzz_1e21_V_per_m2": -14.5, "asymmetry": 0.97, "Vzz_axis": "at 82° to its shortest bond (to Mg)", "isotope": "79Br", "quadrupole_coupling_size_MHz": 109, "highest_NQR_line_MHz": 62.1}, "Br3": {"Vzz_1e21_V_per_m2": -12.5, "asymmetry": 0.98, "isotope": "79Br", "quadrupole_coupling_size_MHz": 93.5, "highest_NQR_line_MHz": 53.7}}}, "structure": {"cell": {"a": 6.467, "b": 8.592, "c": 6.826, "beta": 90.46}, "sites": [["Sr", "1a", 0, 0, 0], ["Ca", "2l", 0.5, 0.2611, 0.5], ["Mg", "1b", 0, 0.5, 0], ["Br", "2m", 0.2638, 0, 0.6415], ["Br", "2n", 0.2448, 0.5, 0.6708], ["Br", "4o", 0.2391, 0.2773, 0.1539]], "relaxed_in": "r²SCAN+rVV10", "starting_structure": "a calculated one from the Alexandria database"}, "ground_state": {"method": "r²SCAN+rVV10", "program": "dft", "energy_above_hull_meV_per_atom": 40, "magnetic_order": "none"}, "notes_on_the_results": {"notes": ["By Löwdin's projections, Br1's p orbital along the axis of Vzz holds 1.88 electrons, and the two across it 1.81 each on average; Br2's p orbital along the axis of Vzz holds 1.92 electrons, and the two across it 1.83 each on average; Br3's p orbital along the axis of Vzz holds 1.91 electrons, and the two across it 1.83 each on average. These counts move charge from anions to cations, so they compare only between sites with like neighbours, and to about 0.03 electron. In our tests an imbalance of under 0.2 electron followed the gradient poorly.", "Where the asymmetry is near 1, Vzz's sign and axis say little."]}, "run_times": {"this_property": ["r²SCAN+rVV10 single point with electric field gradients (12 atoms, 96 k-points): 7 s on 16 vCPUs (Intel Xeon).", "r²SCAN+rVV10 single point (12 atoms, 96 k-points): 16 s on 16 vCPUs (Intel Xeon).", "Together these used 6.1 vCPU-minutes."]}}